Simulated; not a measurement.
{"formula": "YCuAl", "space_group": "Pnma", "property": "plasma frequency and Fermi velocity", "method": {"name": "r²SCAN", "program": "The DFT code and BoltzTraP2 26.3.1", "known_error": "In our tests on 28 metals, its plasma frequencies missed the measured ones by 13% in the median and were mostly too high, most of all in the magnets Fe and FeSn, at 1.7 and 2.6 times the measured."}, "notes": ["BoltzTraP2 interpolated the bands from 1050 irreducible k-points. The sums over the Fermi surface are at 300 K, without spin–orbit coupling. The plasma frequency is Drude's, unscreened. All electrons are taken to have one mean free path λ, which isn't calculated. Correlations that make electrons heavier are left out."], "values": {"plasma_frequency_eV": 3.34, "rms_fermi_velocity_1e5_m_per_s": 3.58, "resistivity_times_mean_free_path_1e-16_ohm_m2": 17.0, "lowest_plasma_frequency_eV": 2.79, "highest_plasma_frequency_eV": 4.18, "resistivity_times_mean_free_path_along_best_axis_1e-16_ohm_m2": 10.9, "resistivity_times_mean_free_path_along_worst_axis_1e-16_ohm_m2": 24.2}, "structure": {"cell": {"a": 7.095, "b": 4.365, "c": 7.444}, "sites": [["Y", "4c", 0.0113, 0.25, 0.1984], ["Cu", "4c", 0.299, 0.25, 0.9098], ["Al", "4c", 0.1786, 0.25, 0.5815]], "relaxed_in": "r²SCAN", "starting_structure": "a calculated one from the Alexandria database"}, "ground_state": {"method": "r²SCAN", "program": "dft", "energy_above_hull_meV_per_atom": 25, "magnetic_order": "none"}, "notes_on_the_results": {"notes": ["The plasma frequency is 4.18 eV along b, 2.87 along a and 2.79 along c, with a root mean square of 3.34. On their own k-mesh, these sums have 0.64 states per eV and atom at the Fermi level.", "The resistivity times λ is 10.9 × 10⁻¹⁶ Ω m² along b, 22.7 along a and 24.2 along c, with a harmonic mean of 17.0.", "The remaining notes are on the crystal's structure and ground state.", "The crystal lies 25 meV per atom above another structure of this formula, one from the Materials Project in space group P-62m."]}, "run_times": {"this_property": ["r²SCAN single point with band energies, 7 runs (12 atoms, 192 k-points): from 12 s (bands at 69 k-points) to 31 s (bands at 1,050 k-points) on 16 vCPUs (AMD EPYC), summing to 2.0 min.", "BoltzTraP2, band interpolation and Boltzmann transport, 4 runs (12 atoms, 8 bands): from 3 s (69 irreducible k-points) to 9 s (1,050 irreducible k-points) on 4 vCPUs (AMD EPYC), summing to 20 s.", "Together these used 34 vCPU-minutes."]}}